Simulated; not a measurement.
{"formula": "La3Pd4Ga2", "space_group": "C2/m", "property": "relaxed structure and formation energy", "method": {"name": "r²SCAN", "program": "dft", "known_error": "On alloys and other crystals with few anions or none in our tests, it missed measured formation enthalpies by 0.05 eV per atom and volumes by 1.5% on average. Its competing phases and elements may have used any of our builds. Put on one zero, their energies agreed within 0.13 meV per atom in nine of ten, but about one magnetic run in fifty ended in another state."}, "notes": ["A learned potential took the relaxation's first steps, and DFT finished it. No distortion of lower symmetry was looked for, except any that an order of spins or orbitals brings, so the crystal may be unstable against one.", "The hull is built from a list of measured and predicted phases of these elements, in the same method. Most of those were relaxed by a learned potential and then loosely by DFT, which in a few left the potential's cell as it was.", "In our tests the cohesive energies of 22 transition metals missed by 0.4 eV per atom on average, and a compound carries its elements' errors in proportion.", "The states at the Fermi level are averaged over about 0.1 eV.", "A label such as La1 counts that element's sites, in the structure's order.", "The formation energy is relative to double hcp La, fcc Pd (ferromagnetic in r²SCAN, unlike the real metal; the moments lower that metal by about 10 meV per Pd atom) and α-Ga."], "caution": "Some of these results are doubtful; see the notes after them.", "values": {"formation_energy_eV_per_atom": -0.868, "energy_above_hull_meV_per_atom": 20, "cohesive_energy_eV_per_atom": 4.63, "band_gap_eV": 0.0, "states_at_fermi_level_per_eV_per_atom": 0.75, "unenhanced_sommerfeld_coefficient_mJ_per_K2_per_mol_of_atoms": 1.76, "density_g_per_cm3": 8.15, "volume_Å3_per_atom": 22.24, "magnetic_order": "none", "dimensions_of_bonding": 3, "is_polar": false, "nearest_neighbours_Å": {"Pd–Ga": 2.53, "La–Pd": 3.05}, "neighbours": {"La1": "8 Pd (4 at 3.12, 2 at 3.45 and 2 at 3.47 Å), 4 Ga at 3.52 Å and 2 La at 3.88 Å", "La2": "8 Pd at 3.05 to 3.42 Å, 4 Ga (2 at 3.20, 1 at 3.23 and 1 at 3.31 Å) and 2 La at 3.58 and 3.88 Å", "Pd1": "3 Ga (2 at 2.53 and 1 at 2.77 Å), 1 Pd at 3.02 Å and 6 La at 3.16 to 3.45 Å", "Pd2": "1 Ga at 2.57 Å, 2 Pd at 2.82 Å and 6 La at 3.05 to 3.47 Å", "Ga": "4 Pd (2 at 2.53, 1 at 2.57 and 1 at 2.77 Å) and 6 La at 3.20 to 3.52 Å"}, "shortest_distances_of_other_pairs_Å": {"Ga–Ga": 3.69}, "lowest_mixture_of_other_formulas": [{"formula": "LaPdGa", "space_group": "Pnma", "share_of_atoms": 0.556, "formation_energy_eV_per_atom": -0.89, "structure_is_by_analogy": true}, {"formula": "La3Pd5", "space_group": "Fdd2", "share_of_atoms": 0.296, "formation_energy_eV_per_atom": -0.879, "structure_is_by_analogy": true}, {"formula": "LaPd2Ga", "space_group": "Pnma", "share_of_atoms": 0.148, "formation_energy_eV_per_atom": -0.898, "structure_is_from": "the Materials Project"}], "energy_above_that_mixture_meV_per_atom": 20}, "structure": {"cell": {"a": 11.076, "b": 4.417, "c": 8.876, "beta": 112.83}, "sites": [["La", "2a", 0, 0, 0], ["La", "4i", 0.3611, 0, 0.3094], ["Pd", "4i", 0.0979, 0, 0.42], ["Pd", "4i", 0.2861, 0, 0.9282], ["Ga", "4i", 0.3424, 0, 0.673]], "relaxed_in": "r²SCAN", "before_relaxation": {"source": "a calculated one from the Alexandria database", "space_group": "C2/m", "cell": {"a": 11.09, "b": 4.45, "c": 8.916, "beta": 113.18}, "sites": [["La", "2a", 0, 0, 0], ["La", "4i", 0.3611, 0, 0.3087], ["Pd", "4i", 0.093, 0, 0.4167], ["Pd", "4i", 0.2869, 0, 0.9287], ["Ga", "4i", 0.3407, 0, 0.6711]]}}, "notes_on_the_results": {"notes": ["Learned potentials relaxed some other structures of this formula and put them higher, and DFT didn't calculate them, so one may still be lower.", "The relaxed crystal is itself among the listed phases, one from Alexandria.", "No lower state came from starting with parallel or opposed spins."]}, "run_times": {"relaxation_and_ground_state": ["The learned potential PET-MAD, first guess at the structure, which DFT may not use (9 atoms): 18 s on 4 vCPUs (AMD EPYC).", "r²SCAN single point, 3 runs (9 atoms): from 14 s (192 k-points, light settings) to 17 s (50 k-points, spin-polarised) on 4 vCPUs (AMD EPYC), summing to 46 s.", "r²SCAN single point, 9 runs: from 9 s (9 atoms, 192 k-points, spin-polarised, light settings) to 31 s (18 atoms, 96 k-points, spin-polarised, light settings) on 16 vCPUs (AMD EPYC), summing to 2.3 min.", "r²SCAN relaxation (9 atoms, 240 k-points, 7 steps): 25 s on 16 vCPUs (AMD EPYC).", "r²SCAN single point with band energies (9 atoms, 240 k-points, bands at 314 k-points): 21 s on 16 vCPUs (AMD EPYC).", "Together these used 54 vCPU-minutes."]}}